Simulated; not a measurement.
{"formula": "Rh2Te2IBr", "space_group": "Cm", "property": "lattice thermal conductivity", "of": {"temperature_K": 600}, "method": {"name": "the phonons' Boltzmann equation with three-phonon, four-phonon and isotope scattering, and wave-like tunnelling between branches, on forces from r²SCAN+rVV10", "program": "The DFT code, phono3py 4.13 and FourPhonon 1.3, with our own scripts for the force constants", "known_error": "In our test of r²SCAN+rVV10 near 300 K on 14 crystals of layers or chains, and none of molecules, it was typically a factor of 1.4 from the measured value, and mostly too high."}, "notes": ["I and Br are ordered here on sites with like surroundings, over which a real sample may mix them at random. The conductivity is the ordered model's. Scattering by disorder is left out, so the disordered alloy's may be several times lower, above all where it mixes unlike masses.", "The conductivity is a mean over directions, for the perfect lattice as it is at 0 K, whether or not that survives to this temperature.", "The force constants were fitted to the forces in 244 randomly displaced supercells, with Born charges found by perturbation theory with r²SCAN.", "Across weak bonds the value is the least sure: in three layered crystals, other random supercells moved it by 11 to 24%, and the ratio of the best direction to the worst by up to 37%.", "The strongest bonds set the cubic forces' share, which says little of a loosely held atom.", "The carriers' medians are weighted by the heat that each mode carries, and that of the free path needn't be the product of the other two. These medians follow whichever modes still carry the heat, so more scattering can raise them.", "The carriers' speed along a direction is only its part that way, and the figures that name no direction are of the mean.", "Branches are counted from the lowest at each wavevector.", "The phonons' mesh has 2,090 wavevectors, and a listed mode's share of the heat is that of all its equivalent wavevectors together. The modes nearest Γ also stand for the longer waves that the mesh misses, so their shares, and those of the lowest frequencies, depend on the mesh.", "Tunnelling between branches is in the conductivity, and is left out of the shares of the heat and of the medians.", "An element's sites are numbered in the order in which the structure lists them.", "Wavevectors q are in the reciprocal axes of the conventional cell.", "The values leave out spin–orbit coupling.", "The remaining notes are on the crystal's structure and ground state.", "With spin–orbit coupling a gap in r²SCAN+rVV10 is usually too narrow, so it needn't be nearer the real one than the gap without."], "caution": "The crystal's structure or ground state is in some doubt; see the notes after the results.", "structure": {"cell": {"a": 14.212, "b": 3.803, "c": 6.88, "beta": 121.04}, "sites": [["Rh", "2a", 0, 0, 0], ["Rh", "2a", 0.5003, 0, 0.4924], ["Te", "2a", 0.1064, 0, 0.4357], ["Te", "2a", 0.3904, 0, 0.051], ["I", "2a", 0.6288, 0, 0.9579], ["Br", "2a", 0.8819, 0, 0.5456]], "relaxed_in": "r²SCAN+rVV10", "starting_structure": "a calculated one from the Open Quantum Materials Database"}, "values": {"conductivity_W_per_m_K": 3.1, "conductivity_by_axis_W_per_m_K": {"a": 1.3, "b": 5.3, "c": 3.8}, "principal_conductivities_W_per_m_K": [0.39, 3.8, 5.3], "isotopically_pure_conductivity_W_per_m_K": 3.1, "conductivity_in_100_nm_grains_W_per_m_K": 2.5, "conductivity_by_axis_within_one_100_nm_grain_W_per_m_K": {"a": 0.98, "b": 4.2, "c": 2.9}, "frequency_below_which_heat_is_carried_in_100_nm_grains_cm-1": {"50%": 50, "90%": 82}, "percent_of_heat_by_the_lowest_three_branches_in_100_nm_grains": 79, "lattice_thermal_diffusivity_mm2_per_s": 2.0, "isochoric_heat_capacity_MJ_per_m3_K": 1.54, "heat_carriers": {"median_free_path_nm": 19, "median_speed_km_per_s": 1.9, "median_lifetime_ps": 8.6, "percent_of_heat_capacity_that_carries_half_the_heat": 3.8}, "heat_carriers_along_the_best_direction": {"median_speed_km_per_s": 1.6, "median_lifetime_ps": 8.1, "percent_of_heat_capacity_that_carries_half_the_heat": 2.9}, "heat_carriers_along_the_worst_direction": {"median_speed_km_per_s": 0.62, "median_lifetime_ps": 14, "percent_of_heat_capacity_that_carries_half_the_heat": 0.69}, "frequency_below_which_heat_is_carried_cm-1": {"50%": 46, "90%": 78}, "percent_of_heat_by_frequency_cm-1": {"0 to 10": 3, "10 to 20": 12, "20 to 30": 12, "30 to 40": 17, "40 to 50": 14, "50 to 60": 14, "60 to 70": 13, "70 to 80": 7, "80 to 90": 4, "90 to 100": 2, "over 100": 3}, "percent_of_heat_by_branch": {"1": 24, "2": 27, "3": 32, "4": 10, "5": 5, "6": 1, "7 to 18": 2}, "modes_that_carry_the_most_heat": [{"branch": 3, "at": "q = (2/11, 0, −1/11)", "equivalent_wavevectors": 2, "frequency_cm-1": 17, "speed_km_per_s": 3.7, "lifetime_ps": 70, "percent_of_heat": 1.6}, {"branch": 3, "at": "q = (0, 1/19, 0)", "equivalent_wavevectors": 2, "frequency_cm-1": 18, "speed_km_per_s": 3.8, "lifetime_ps": 69, "percent_of_heat": 1.6}, {"branch": 3, "at": "q = (1/5, 1/19, 0)", "equivalent_wavevectors": 4, "frequency_cm-1": 20, "speed_km_per_s": 3.4, "lifetime_ps": 34, "percent_of_heat": 1.1}, {"branch": 2, "at": "q = (2/11, 1/19, −1/11)", "equivalent_wavevectors": 4, "frequency_cm-1": 14, "speed_km_per_s": 2.3, "lifetime_ps": 73, "percent_of_heat": 1.1}, {"branch": 3, "at": "q = (1/55, 1/19, 1/11)", "equivalent_wavevectors": 4, "frequency_cm-1": 24, "speed_km_per_s": 3.6, "lifetime_ps": 29, "percent_of_heat": 1.0}, {"branch": 3, "at": "q = (2/11, 1/19, −1/11)", "equivalent_wavevectors": 4, "frequency_cm-1": 25, "speed_km_per_s": 3.6, "lifetime_ps": 26, "percent_of_heat": 1.0}, {"branch": 3, "at": "q = (1/55, 0, 1/11)", "equivalent_wavevectors": 2, "frequency_cm-1": 18, "speed_km_per_s": 3.7, "lifetime_ps": 30, "percent_of_heat": 0.7}, {"branch": 2, "at": "q = (1/55, 0, 1/11)", "equivalent_wavevectors": 2, "frequency_cm-1": 8, "speed_km_per_s": 1.9, "lifetime_ps": 98, "percent_of_heat": 0.6}], "heat_capacity_weighted_anharmonic_linewidth_percent_of_frequency": 2.6, "cubic_forces_at_classical_thermal_displacements_percent_of_harmonic": 24, "four_phonon_percent_of_heat_carrying_phonons_scattering": 8, "tunnelling_percent_of_conductivity": 3}, "ground_state": {"method": "r²SCAN+rVV10", "program": "dft", "energy_above_hull_meV_per_atom": 9, "magnetic_order": "none"}, "notes_on_the_results": {"notes": ["The direction of the lowest principal value lies along the normal to b and c.", "The conductivity would be 11% higher without four-phonon scattering, and 9% lower in the relaxation-time approximation.", "Our own correction for the longest sound waves, which phono3py's mesh samples poorly, gives 5% of the conductivity.", "The grains' walls are taken to scatter every phonon. The conductivity in grains includes 0.08 W/(m K) of tunnelling, which was calculated again with the walls' scattering added to the modes' widths. The values by axis within one grain include tunnelling.", "By the fitted force constants, the lowest optical mode at Γ is 73 cm⁻¹, moving the atoms mostly along a, with 34% of its kinetic energy on Te (20% on Te1 and 14% on Te2), 30% on Rh (18% on Rh2 and 13% on Rh1), 21% on I and 15% on Br; and the lowest mode of the waves that double the cell, at the zone-boundary point q = (1, 0, 0), is 19 cm⁻¹, moving the atoms mostly along b, with 39% of its kinetic energy on Te (21% on Te1 and 18% on Te2), 33% on Rh (17% on Rh2 and 16% on Rh1), 16% on I and 12% on Br. Under 40 cm⁻¹ the fit can be off by tens of cm⁻¹, and can hide a weak instability. A mode can be low because its atoms are heavy, so these shares needn't show which atom is held most loosely.", "A separate calculation of its harmonic spectrum, by frozen waves, found no imaginary mode at its own wavevectors.", "The remaining notes are on the crystal's structure and ground state.", "In our tests on compounds of Rh, Ir, Pd, Pt or Au with oxygen or a halogen, so narrow a gap in r²SCAN+rVV10 was typically 45 to 65% narrower than HSE06's, which may itself be too wide."]}, "run_times": {"this_property": ["Drawing of randomly displaced supercells: 2 s on 4 vCPUs (AMD EPYC).", "r²SCAN+rVV10 single point, 128 runs: from 5 s (30 atoms, 10 k-points) to 16 s (30 atoms, 32 k-points) on 16 vCPUs (AMD EPYC), summing to 17 min.", "r²SCAN+rVV10 single point, 120 runs: from 13 s (18 atoms, 12 k-points) to 37 s (24 atoms, 12 k-points) on 4 vCPUs, summing to 52 min.", "r²SCAN DFPT permittivity and Born charges with their ground state (6 atoms, 240 k-points, further k-points of its own for the field's response): 34 s on 16 vCPUs (AMD EPYC).", "phono3py and FourPhonon, phonon Boltzmann transport with three-phonon scattering and randomly sampled four-phonon processes, after a fit of force constants to given forces (6 atoms, 2,090 three-phonon q-points): 7.1 min on 16 vCPUs (AMD EPYC).", "Together these used 10 vCPU-hours."]}}